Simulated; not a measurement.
{"material": "amorphous SiO₂/largely crystalline HfO₂ with an oxide layer of 50% La and 50% W, at 10.9×10¹⁴ cations/cm²", "family": "thinner and thicker dipole layers between amorphous silica and largely crystalline hafnia", "design": {"dopant": "W", "codopant": "La", "share": 50, "cations": 12}, "added_cations_1e14_per_cm2": {"La": 5.44, "W": 5.44}, "method": "Learned potentials made this structure. NEP89 quenched the two films, and PET-MAD relaxed them, and then, with every mass set to 25 u, melted the middle of the stack at 5000 K, held it at 3200 K for 4.5 ps, cooled it to 1400 K in 9 ps and then to 100 K, and relaxed it. r²SCAN at 500 eV (PAW, Γ point, dipole correction) then relaxed it for up to 12 steps, towards 0.12 eV/Å. Atoms tagged 0 stayed where the potentials put them, and those tagged 2 moved as one body. The undoped stacks' and crystalline oxides' values were calculated beforehand in the DFT code, with the same PAW files. A threshold shift is the vacuum step of a blank, which is the same stack with a layer of HfO₂, less this stack's. The blank's layer has as many cations as this one. What HSE06 adds to the blank is taken from a blank with eight. No cell was tested for whether bonds still join the silica to the hafnia.", "check_against_measurements": "At this dose the method failed its check. With La, Al and Y, mean shifts from the blank were 0.37 V off, where predicting no shift gives 0.29, though the three came out in the measured order. From the stack with no layer, which wasn't the check's zero, they were 0.20 V off. The measured values were interpolated or scaled from other doses, and the other elements and quantities are unchecked at this one. Measured with La alone, in other stacks: −55 mV for each 10¹⁴/cm² (Suarez-Segovia et al., IEEE Electron Device Letters), and −0.35 V from a cap of unknown dose (Sato et al., VLSI Symposium 2008). No measured shift was compared for W.", "limits": "There is no silicon channel, gate metal or fixed charge, and the layer was put at the interface by hand. The potentials have no explicit long-range electrostatics. PET-MAD's energies favour large dipoles more than r²SCAN's do, so it probably exaggerates differences between layers. The slab's free faces can set its gap. The melt's height is fixed by an assumed volume for each oxide, which the added thickness mostly repeats.", "note": "This is one small glass. Its step scatters from glass to glass by 0.6 to 1.2 V, depending on the layer, so only the mean of many is a prediction. A state's shares are as the DFT code divides it among the atoms, and another division would give other shares.", "zero_of_the_shifts": "The blank only adds HfO₂ to HfO₂, which should shift nothing, yet its vacuum step lies 0.41 ± 0.05 V from that of the stack with no layer, for an unknown cause. So the zero of these shifts is unsure by about that much, and those from the blank were mostly more negative than the measured ones.", "threshold_shift_of_all_cells_V": {"mean": -0.725, "standard_error": 0.071, "cells": 125, "mean_from_the_stack_with_no_layer": -0.318}, "r2SCAN": {"vacuum_step_hafnia_less_silica_eV": -1.303, "slab_gap_eV": 2.362, "highest_filled_state_shares": {"O": 0.94, "Si": 0.0, "Hf": 0.05, "La": 0.0, "W": 0.0}, "lowest_empty_state_shares": {"O": 0.38, "Si": 0.01, "Hf": 0.05, "La": 0.01, "W": 0.55}, "threshold_shift_V": -0.552, "largest_force_left_eV_per_angstrom": 0.101, "dopants": {"La": {"effective_coordination_number": 5.51, "oxygen_bond_angstrom": 2.431, "share_of_its_oxygens_on_Si": 0.24, "share_of_its_oxygens_on_Hf": 0.5}, "W": {"effective_coordination_number": 4.43, "oxygen_bond_angstrom": 1.824, "share_of_its_oxygens_on_Si": 0.16, "share_of_its_oxygens_on_Hf": 0.36}}, "Si_O_Si_bridges": 43, "oxygens_on_one_Si": 10, "O_O_bonds": 0}, "structure_from_the_learned_potentials": {"cell_angstrom": [10.5, 10.5, 32.0], "elements": "O O Si O O Si O Si Si O O O Si O O O O O O O O O O Si O O O O O Si Si O Si Si O O O O Si O O O O Si Si O Si Si Si O O Si Si O Si O O O Si O O O Si O Si O O Si O O O Si O O Hf O O O Hf O Hf O O O O O O Hf O O Hf O O O O O Hf O Hf O Hf O Hf O Hf Hf O Hf Hf Hf O Hf O O Hf O O Hf O Hf O Hf O O O O O O O O Hf Hf O Hf O O O O Hf O Hf O O O O O O La O W La W O La O O W O O La O O O O W O O O O O O W O O La O O O O W La O O", "tags": "101110010000011110111100011001100101111000100010100000101101001000011010121221211211122112111121122211222212222121212122112212211112111222211212111111111111111111111111111111111111111", "positions_angstrom": [[6.532, 6.815, 10.98], [4.267, 9.809, 8.782], [1.621, 9.197, 11.97], [1.246, 0.866, 15.333], [9.407, 6.528, 13.125], [1.011, 0.326, 6.735], [6.202, 9.382, 6.862], [8.458, 7.913, 13.158], [4.406, 6.244, 7.204], [1.91, 1.123, 5.633], [3.037, 5.492, 7.594], [6.726, 3.792, 5.174], [10.164, 8.204, 6.622], [1.26, 6.599, 9.762], [2.989, 9.855, 16.93], [8.98, 8.837, 14.34], [4.96, 10.475, 12.012], [7.624, 4.59, 7.592], [0.71, 7.893, 12.028], [7.975, 2.482, 11.693], [1.39, 6.504, 14.173], [2.124, 9.46, 10.472], [8.337, 10.475, 7.852], [10.288, 6.881, 9.164], [7.386, 8.302, 8.901], [1.738, 4.044, 9.328], [8.183, 8.648, 11.7], [5.408, 3.419, 7.456], [9.9, 5.67, 8.158], [3.942, 8.08, 13.758], [4.81, 1.299, 10.995], [10.489, 1.35, 7.44], [3.357, 1.663, 6.16], [1.872, 5.251, 10.427], [8.288, 2.269, 6.521], [0.963, 5.204, 11.873], [3.361, 5.234, 10.97], [8.141, 9.643, 20.116], [7.747, 7.73, 10.391], [9.252, 4.658, 5.67], [2.946, 2.609, 7.441], [0.332, 9.541, 6.009], [3.399, 1.168, 10.155], [2.288, 4.052, 7.77], [7.985, 3.82, 6.202], [8.599, 2.178, 9.156], [7.385, 2.419, 10.227], [4.647, 9.438, 7.241], [2.847, 10.356, 9.318], [0.233, 6.815, 5.987], [1.908, 10.267, 7.959], [6.268, 4.406, 8.445], [8.918, 1.454, 7.759], [4.84, 5.424, 5.838], [0.501, 6.475, 12.802], [10.433, 8.205, 8.236], [3.407, 5.867, 17.391], [6.608, 3.834, 9.889], [7.622, 9.087, 7.516], [9.107, 6.868, 10.235], [4.16, 0.255, 6.388], [5.475, 5.844, 8.412], [5.124, 0.178, 13.592], [4.175, 7.852, 6.994], [10.364, 5.351, 6.626], [8.543, 8.26, 6.463], [1.026, 4.237, 6.768], [6.082, 6.431, 12.493], [6.015, 4.888, 12.869], [4.233, 2.712, 5.244], [6.159, 1.32, 10.079], [5.255, 3.833, 5.859], [0.063, 7.712, 23.254], [6.69, 0.728, 26.766], [6.809, 2.793, 22.652], [6.693, 4.227, 26.775], [1.438, 0.726, 26.766], [6.097, 8.383, 21.182], [2.734, 9.468, 26.397], [5.71, 0.865, 16.972], [6.412, 6.095, 22.148], [9.46, 2.475, 25.006], [5.534, 0.893, 23.138], [2.582, 1.861, 21.464], [5.103, 3.343, 15.333], [9.131, 7.727, 26.818], [6.738, 5.974, 24.814], [3.424, 5.738, 23.011], [5.31, 4.494, 23.178], [6.734, 9.477, 24.808], [9.606, 5.935, 22.596], [7.68, 4.149, 16.054], [0.158, 2.841, 20.684], [0.745, 2.239, 17.662], [6.739, 2.484, 24.812], [3.153, 1.941, 16.902], [4.814, 5.766, 18.995], [1.486, 5.972, 24.814], [2.736, 2.471, 26.4], [6.69, 7.728, 26.767], [10.071, 9.962, 19.472], [7.837, 4.585, 22.346], [7.986, 9.474, 26.392], [4.206, 9.47, 25.006], [0.072, 0.725, 25.292], [7.987, 2.473, 26.396], [5.048, 7.828, 19.006], [7.987, 5.974, 26.399], [2.735, 5.969, 26.401], [0.072, 7.724, 25.293], [3.88, 7.721, 26.824], [4.028, 8.095, 21.052], [3.884, 4.22, 26.826], [3.229, 9.754, 21.867], [5.32, 7.722, 25.296], [0.572, 4.611, 18.656], [4.209, 5.972, 25.013], [7.138, 7.993, 19.489], [1.438, 7.721, 26.769], [0.075, 4.225, 25.296], [10.416, 4.18, 23.225], [1.386, 9.242, 22.704], [9.131, 0.722, 26.817], [9.458, 9.476, 25.0], [3.833, 0.878, 14.412], [3.879, 0.716, 26.819], [1.489, 2.481, 24.813], [0.526, 0.697, 23.208], [8.049, 7.237, 22.401], [7.937, 1.429, 21.819], [0.813, 6.571, 19.218], [5.326, 4.224, 25.3], [5.051, 7.33, 23.141], [1.181, 2.61, 22.599], [5.119, 0.189, 19.92], [4.211, 2.474, 25.012], [1.485, 9.472, 24.81], [9.134, 4.222, 26.82], [5.32, 0.722, 25.294], [1.768, 2.613, 13.138], [4.316, 1.032, 21.505], [1.442, 4.224, 26.774], [6.773, 6.039, 19.959], [9.459, 5.974, 25.01], [8.624, 6.153, 17.785], [0.128, 10.01, 17.189], [6.059, 6.214, 17.253], [6.898, 1.512, 19.415], [4.436, 5.92, 21.055], [7.343, 4.902, 17.588], [3.63, 4.222, 12.917], [2.332, 6.071, 15.923], [2.524, 7.42, 22.371], [7.317, 3.078, 13.68], [4.535, 6.958, 12.787], [2.394, 4.434, 15.366], [0.693, 1.384, 13.738], [9.625, 2.106, 13.98], [2.789, 8.946, 13.079], [9.303, 8.061, 16.463], [5.086, 9.152, 14.25], [10.442, 6.079, 20.87], [4.783, 2.502, 12.059], [1.606, 0.244, 19.12], [4.601, 1.757, 15.879], [0.762, 10.486, 12.508], [3.614, 7.366, 15.206], [5.621, 2.627, 21.064], [7.015, 7.237, 13.557], [8.482, 3.66, 18.727], [10.041, 8.072, 18.814], [1.661, 0.488, 17.357], [0.128, 9.497, 21.242], [5.855, 4.022, 18.47], [7.8, 9.68, 22.544], [6.283, 1.025, 14.296], [0.89, 6.632, 16.863], [2.6, 7.248, 19.664], [2.477, 4.137, 22.749], [10.224, 3.02, 18.981], [5.155, 8.766, 16.864], [7.309, 8.75, 17.594], [9.288, 1.284, 18.988]]}, "structure_after_r2SCAN": {"cell_angstrom": [10.5, 10.5, 32.0], "elements": "O O Si O O Si O Si Si O O O Si O O O O O O O O O O Si O O O O O Si Si O Si Si O O O O Si O O O O Si Si O Si Si Si O O Si Si O Si O O O Si O O O Si O Si O O Si O O O Si O O Hf O O O Hf O Hf O O O O O O Hf O O Hf O O O O O Hf O Hf O Hf O Hf O Hf Hf O Hf Hf Hf O Hf O O Hf O O Hf O Hf O Hf O O O O O O O O Hf Hf O Hf O O O O Hf O Hf O O O O O O La O W La W O La O O W O O La O O O O W O O O O O O W O O La O O O O W La O O", "tags": "101110010000011110111100011001100101111000100010100000101101001000011010121221211211122112111121122211222212222121212122112212211112111222211212111111111111111111111111111111111111111", "positions_angstrom": [[6.531, 6.838, 10.967], [4.267, 9.809, 8.782], [1.576, 9.237, 11.926], [1.194, 0.928, 15.203], [9.376, 6.609, 13.116], [1.011, 0.326, 6.735], [6.202, 9.382, 6.862], [8.438, 8.001, 13.107], [4.406, 6.244, 7.204], [1.91, 1.123, 5.633], [3.037, 5.492, 7.594], [6.726, 3.792, 5.174], [10.164, 8.204, 6.622], [1.274, 6.612, 9.72], [2.91, 9.94, 16.797], [8.967, 8.97, 14.242], [4.914, 10.524, 11.952], [7.624, 4.59, 7.592], [0.663, 7.934, 11.947], [7.922, 2.425, 11.68], [1.386, 6.562, 14.076], [2.136, 9.482, 10.451], [8.337, 10.475, 7.852], [10.288, 6.881, 9.164], [7.386, 8.302, 8.901], [1.735, 4.042, 9.324], [8.18, 8.7, 11.636], [5.408, 3.419, 7.456], [9.9, 5.67, 8.158], [3.889, 8.138, 13.721], [4.785, 1.346, 10.938], [10.489, 1.35, 7.44], [3.357, 1.663, 6.16], [1.832, 5.26, 10.414], [8.288, 2.269, 6.521], [0.867, 5.241, 11.813], [3.309, 5.274, 10.984], [8.097, 9.701, 19.977], [7.751, 7.733, 10.374], [9.252, 4.658, 5.67], [2.946, 2.609, 7.441], [0.332, 9.541, 6.009], [3.377, 1.214, 10.094], [2.288, 4.052, 7.77], [7.985, 3.82, 6.202], [8.599, 2.178, 9.156], [7.366, 2.41, 10.204], [4.647, 9.438, 7.241], [2.849, 10.372, 9.302], [0.233, 6.815, 5.987], [1.908, 10.267, 7.959], [6.268, 4.406, 8.445], [8.918, 1.454, 7.759], [4.84, 5.424, 5.838], [0.46, 6.527, 12.742], [10.433, 8.205, 8.236], [3.332, 5.899, 17.31], [6.622, 3.847, 9.886], [7.622, 9.087, 7.516], [9.104, 6.856, 10.232], [4.16, 0.255, 6.388], [5.475, 5.844, 8.412], [5.049, 0.239, 13.535], [4.175, 7.852, 6.994], [10.364, 5.351, 6.626], [8.543, 8.26, 6.463], [1.026, 4.237, 6.768], [6.056, 6.508, 12.483], [5.997, 4.968, 12.875], [4.233, 2.712, 5.244], [6.123, 1.342, 10.006], [5.255, 3.833, 5.859], [0.012, 7.745, 23.1], [6.662, 0.749, 26.616], [6.756, 2.802, 22.51], [6.665, 4.249, 26.626], [1.411, 0.747, 26.617], [6.035, 8.49, 21.043], [2.707, 9.49, 26.248], [5.659, 0.993, 16.875], [6.369, 6.089, 22.013], [9.432, 2.497, 24.857], [5.499, 0.917, 22.97], [2.571, 1.915, 21.326], [5.032, 3.42, 15.218], [9.104, 7.749, 26.669], [6.71, 5.996, 24.665], [3.376, 5.764, 22.885], [5.266, 4.507, 23.038], [6.707, 9.499, 24.659], [9.56, 5.965, 22.457], [7.661, 4.256, 15.924], [0.153, 2.912, 20.543], [0.665, 2.328, 17.496], [6.711, 2.506, 24.663], [3.088, 2.036, 16.817], [4.767, 5.765, 18.873], [1.459, 5.993, 24.665], [2.709, 2.493, 26.25], [6.663, 7.75, 26.618], [10.007, 10.038, 19.355], [7.788, 4.601, 22.223], [7.958, 9.496, 26.243], [4.179, 9.492, 24.857], [0.045, 0.747, 25.143], [7.96, 2.495, 26.247], [4.994, 7.83, 18.912], [7.959, 5.996, 26.25], [2.708, 5.991, 26.252], [0.044, 7.746, 25.144], [3.852, 7.743, 26.675], [3.978, 8.117, 20.92], [3.857, 4.242, 26.677], [3.183, 9.789, 21.7], [5.293, 7.744, 25.147], [0.544, 4.683, 18.534], [4.182, 5.994, 24.864], [7.085, 8.035, 19.391], [1.411, 7.743, 26.62], [0.048, 4.246, 25.147], [10.378, 4.21, 23.073], [1.355, 9.269, 22.562], [9.104, 0.744, 26.668], [9.43, 9.497, 24.851], [3.748, 0.951, 14.316], [3.852, 0.738, 26.67], [1.462, 2.503, 24.664], [0.493, 0.724, 23.062], [7.997, 7.259, 22.187], [7.913, 1.476, 21.687], [0.756, 6.642, 19.089], [5.298, 4.246, 25.151], [5.032, 7.348, 22.997], [1.146, 2.639, 22.444], [5.062, 0.25, 19.698], [4.184, 2.496, 24.863], [1.457, 9.494, 24.661], [9.107, 4.244, 26.671], [5.293, 0.744, 25.145], [1.713, 2.683, 13.034], [4.283, 1.048, 21.322], [1.414, 4.246, 26.625], [6.73, 6.063, 19.823], [9.432, 5.996, 24.861], [8.558, 6.263, 17.669], [0.043, 10.127, 17.105], [5.997, 6.256, 17.14], [6.835, 1.6, 19.227], [4.39, 5.948, 20.92], [7.31, 4.979, 17.474], [3.615, 4.264, 12.915], [2.267, 6.116, 15.84], [2.487, 7.451, 22.252], [7.28, 3.118, 13.646], [4.509, 7.042, 12.736], [2.296, 4.475, 15.294], [0.631, 1.454, 13.623], [9.571, 2.183, 13.9], [2.72, 8.996, 13.056], [9.26, 8.182, 16.358], [5.02, 9.223, 14.208], [10.398, 6.121, 20.738], [4.771, 2.556, 11.991], [1.573, 0.355, 19.004], [4.525, 1.837, 15.781], [0.704, 10.534, 12.416], [3.568, 7.411, 15.159], [5.58, 2.654, 20.911], [6.989, 7.344, 13.525], [8.444, 3.759, 18.596], [10.001, 8.149, 18.706], [1.597, 0.587, 17.251], [0.113, 9.552, 21.093], [5.825, 4.054, 18.335], [7.77, 9.727, 22.402], [6.196, 1.091, 14.247], [0.82, 6.717, 16.749], [2.522, 7.331, 19.548], [2.432, 4.175, 22.612], [10.185, 3.103, 18.848], [5.056, 8.852, 16.842], [7.231, 8.821, 17.502], [9.244, 1.38, 18.902]]}, "run_times": ["melt and quench of 2 cells with the learned potential PET-MAD, 64 runs (183 atoms): 2,870 to 6,989 s each on 4 vCPUs (AMD EPYC, Intel Xeon).", "r²SCAN relaxation, 127 runs (183 atoms): 169 to 1,057 s each on 16 vCPUs (AMD EPYC, Intel Xeon).", "HSE06 single point, 3 runs (183 atoms): 567 to 1,254 s each on 16 vCPUs (AMD EPYC, Intel Xeon)."]}